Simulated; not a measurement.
{"property": "how strain changes a hop's barrier", "host": "monoclinic HfO2", "formula": "HfO2", "defect": "an interstitial W", "symbol": "W_i", "method": "Plane-wave PAW DFT, in a supercell of 144 sites with one k-point away from Γ, Gaussian smearing of 0.01 eV and no symmetry, at 0 K and without vibrations, dispersion or spin–orbit coupling. The starts are the lowest form and the highest saddle of the lowest path for long-range travel that a search with elastic bands had found in r²SCAN, without strain and with an older build. r²SCAN relaxed the atoms to 0.005 eV/Å without strain, and to 0.01 at each strain of the series. The saddle, to twice those forces, came from a minimum-mode search that tested its curvature and order once but not its ends, and was mostly followed by relaxations across that mode and our own Newton steps along it. HSE06 and PBEsol each moved the atoms again, without strain. Each method has its own lattice and elastic constants, and its cutoff's middle is 570 eV in r²SCAN, 510 eV in HSE06 and 510 eV in PBEsol. Each relaxed cell was searched for lower electronic states. A strained one starts from the unstrained structure and magnetic order, so another form may come lower under strain. Dipoles come from the stress less the perfect supercell's, averaged over the defect's own symmetry. Charged formation energies have Kumagai and Oba's correction, with r²SCAN's static permittivity and its slope in the strain. Their dipoles take the band edge's own slope, in place of the program's estimated offset. A barrier is a plain difference of energies.", "known_error": "This kind missed its check against measurements. The main methods missed five measured migration volumes, all small, by 93% of their mean size on average. Only one was in a host with a gap, germanium, where r²SCAN has the right sign but over twice the size. No saddle's anisotropy was checked. A migration volume can depend on the supercell's size, mostly in oxides and Ge. In r²SCAN a larger supercell changed 13 of 77 migration volumes by over 10% and 0.5 Å³, with a median of 19% among those. Ten of them were among the 32 in oxides, and two among the five in Ge.", "definitions": "Strain and stress are positive in tension. The conventional cell's a lies along x and its b in the plane of x and y, and tensors are listed as xx, yy, zz, yz, xz and xy. The elastic dipole is minus the formation energy's slope in the strain, with the atoms' chemical potentials fixed. The relaxation volume is that energy's slope in the pressure, where 1 Å³ is 6.24 meV/GPa. It's the crystal's change of volume at a fixed number of sites. An atom's listed neighbours are only its nearest, and may leave out bonds that are over about a tenth longer. A charged defect's values depend on where its electrons go, and have the Fermi level tied to the valence band's top unless they name the conduction band. Where a strain splits either edge, dipoles and slopes take its mean. The barrier is the saddle's energy over the lowest form's, which needn't lie beside it, and leaves out the defect's formation. The migration dipole is the saddle's less the mean over the lowest form's orientations, and a positive migration volume means that pressure raises the barrier. Under biaxial strain the crystal is a film on the named plane with a free face, and under uniaxial stress a bar along the named direction with free sides, both by linear elasticity.", "notes": ["By the search, a change of spin on the way could lower the barrier.", "Another path's top lay within 0.15 eV of this saddle, and could come lower under strain.", "This charge needn't be the stable one at a given Fermi level.", "The series changes the barrier by more than the margin at which the search met another saddle on this path and another form. No such rival was strained, so at the larger strains this needn't be the barrier to travel.", "Without strain, one such path runs only along one line, or any equivalent one, and the search found none as low that spreads further.", "In r²SCAN the program doubted the state or energy of the saddle (replaced_spins).", "In r²SCAN the search for lower electronic states lowered the saddle by 0.11 eV, and the values are for that lower state.", "At some strains the program doubted the state or energy of the saddle (lower_energy_magnetic_state)."], "host_crystal": {"space_group": "P2_1/c", "a_b_c_Å": {"r²SCAN": [5.113, 5.182, 5.295], "HSE06": [5.127, 5.174, 5.302], "PBEsol": [5.096, 5.177, 5.271]}, "β_in_r²SCAN_degrees": 99.5, "volume_per_atom_Å3": {"r²SCAN": 11.53, "HSE06": 11.56, "PBEsol": 11.43}, "bulk_modulus_GPa": {"r²SCAN": 195, "HSE06": 209, "PBEsol": 185}, "elastic_constants_in_r²SCAN_GPa": {"C11": 346, "C12": 180, "C13": 97, "C15": 48, "C22": 431, "C23": 173, "C25": -9, "C33": 280, "C35": 8, "C44": 96, "C46": -11, "C55": 100, "C66": 142}, "band_gap_eV": {"r²SCAN": 4.59, "HSE06": 5.72, "PBEsol": 3.97}, "gap_under_pressure_meV_per_GPa": {"r²SCAN": 5.4, "HSE06": 0.4, "PBEsol": 9.3}}, "lowest_form": {"charge": 2, "net_spin_μB": 0, "structure_in_r²SCAN": {"point_group_within_0.1_Å": "1", "in_words": "One W lies between the sites, with 7 O at 2.05 to 2.32 Å, 1 Hf at 2.55 Å and 4 Hf at 2.77 to 2.94 Å. The host's other largest moves are O by 0.45 Å and Hf by 0.34 Å.", "nearest_atoms_Å": ["W 0.00 0.00 0.00", "O -0.83 1.22 1.42", "O 1.55 -1.21 -0.69", "O -1.29 -1.63 0.47", "O -0.37 1.78 -1.17", "O 0.88 -0.95 1.73", "O -0.69 -0.65 -2.02", "O 1.87 1.31 -0.38", "Hf 1.10 0.41 -2.26", "Hf -2.54 0.00 1.11", "Hf 0.49 2.71 0.65", "Hf 0.50 -2.78 0.61", "Hf 2.75 -0.05 1.05"]}, "Bader_charges_and_volumes_in_r²SCAN": "W +1.62 e and 11.7 Å³; the perfect host's Hf +2.73 e and 9.8 Å³; the perfect host's O -1.36 e and 12.4 Å³", "elastic_dipole_eV": {"r²SCAN": [11.0, 22.4, 19.7, -0.8, -3.1, -3.4], "HSE06": [10.8, 21.6, 21.0, -1.4, -3.2, -3.4], "PBEsol": [9.7, 21.2, 17.3, -0.9, -3.3, -3.6]}, "relaxation_volume_Å3": {"r²SCAN": 13.9, "HSE06": 13.5, "PBEsol": 13.2}, "relaxation_volume_with_the_Fermi_level_at_the_conduction_band_Å3": {"r²SCAN": 15.7, "HSE06": 13.6, "PBEsol": 16.2}}, "saddle": {"charge": 2, "net_spin_μB": 0, "structure_in_r²SCAN": {"point_group_within_0.1_Å": "1", "in_words": "One W lies between the sites, with 4 O at 1.94 to 2.09 Å, 1 O at 2.35 Å and 2 Hf at 2.61 to 2.76 Å. One Hf lies between the sites, with 2 O at 1.91 to 1.98 Å, 3 O at 2.15 to 2.20 Å, 1 W at 2.61 Å and 1 O at 2.63 Å. A site of Hf, which in the perfect crystal has 7 neighbours at a mean 2.15 Å, is empty, with 6 O at 2.18 to 2.29 Å and 1 O at 2.49 Å from its middle. The host's other largest moves are O by 0.33 Å. The largest moments, in μB, are -0.13 on W.", "nearest_atoms_Å": ["Hf 1.17 0.12 -0.71", "W -1.25 0.01 0.27", "O 1.97 1.04 0.77", "O -1.78 -1.38 1.52", "O -1.04 -1.19 -1.27", "O 1.28 -1.80 -0.29", "O -1.08 1.41 1.67", "O -0.51 1.40 -1.10", "O 2.17 1.73 -1.82", "O 1.60 -0.68 -2.71", "O 0.80 -0.78 2.49", "O -3.33 0.98 0.79", "Hf -2.20 2.58 -0.06"]}, "Bader_charges_and_volumes_in_r²SCAN": "W +1.63 e and 13.6 Å³; Hf +2.30 e and 10.7 Å³", "elastic_dipole_eV": {"r²SCAN": [19.8, 37.7, 22.7, 0.2, 1.2, 1.8], "HSE06": [20.6, 37.9, 24.5, 0.0, 0.9, 1.9], "PBEsol": [18.6, 35.1, 19.9, 0.7, 1.6, 2.3]}, "relaxation_volume_Å3": {"r²SCAN": 18.2, "HSE06": 18.8, "PBEsol": 17.2}, "relaxation_volume_with_the_Fermi_level_at_the_conduction_band_Å3": {"r²SCAN": 19.9, "HSE06": 18.9, "PBEsol": 20.2}}, "hop": {"largest_moves_between_its_ends": "W by (2.2, -0.6, 1.2) Å and Hf by (0.7, 0.5, -1.6) Å", "barrier_eV": {"r²SCAN": 2.92, "HSE06": 3.14, "PBEsol": 3.18}, "migration_dipole_eV": {"r²SCAN": [8.7, 15.3, 3.0, 0.2, 4.4, 1.8], "HSE06": [9.8, 16.3, 3.5, 0.0, 4.1, 1.9], "PBEsol": [8.9, 13.9, 2.5, 0.7, 4.9, 2.3]}, "migration_volume_Å3": {"r²SCAN": 4.2, "HSE06": 5.3, "PBEsol": 4.0}, "slopes_of_the_barrier": {"meV_per_%_of_biaxial_strain": {"(0 0 1)": {"r²SCAN": -198, "HSE06": -214, "PBEsol": -189}}, "meV_per_%_of_strain_under_uniaxial_stress": {"[1 0 0]": {"r²SCAN": -2, "HSE06": -11, "PBEsol": -7}}}, "classical_rates_with_an_assumed_prefactor_of_1e13_per_s": {"at_400_°C": {"log10_of_hops_per_s": {"r²SCAN": -8.8, "HSE06": -10.5, "PBEsol": -10.8}, "factor_at_1_GPa_of_pressure": {"r²SCAN": 0.63, "HSE06": 0.57, "PBEsol": 0.65}, "range_of_the_methods_in_decades": 2.0}, "at_1000_°C": {"log10_of_hops_per_s": {"r²SCAN": 1.5, "HSE06": 0.6, "PBEsol": 0.4}, "factor_at_1_GPa_of_pressure": {"r²SCAN": 0.79, "HSE06": 0.74, "PBEsol": 0.8}, "range_of_the_methods_in_decades": 1.0}}}, "agreement_of_the_methods": "Each of the defect's volumes and slopes has 3 methods. Of the 7 that aren't close to zero, they agree on every sign, and their range is a median 12% of the largest size.", "series_in_r²SCAN": {"hydrostatic_pressure": {"volume_change_%": [-1.5, 0.0, 1.5], "pressure_GPa": [2.81, 0.0, -3.03], "lowest_form": {"mean_distance_from_W_to_its_6_nearest_O_Å": [2.131, 2.135, 2.14]}, "saddle": {"mean_distance_from_W_to_its_4_nearest_O_Å": [1.988, 1.992, 1.998]}, "barrier_eV": [2.988, 2.915, 2.831]}, "biaxial_strain_on_(0 0 1)": {"strain_%": [-2.0, -1.0, 0.0, 1.0, 2.0], "stress_GPa": [-8.93, -4.41, 0.0, 4.25, 8.31], "volume_change_per_unit_strain": 1.05, "lowest_form": {"mean_distance_from_W_to_its_6_nearest_O_Å": [2.127, 2.131, 2.135, 2.139, 2.143]}, "saddle": {"mean_distance_from_W_to_its_4_nearest_O_Å": [1.999, 1.995, 1.992, 1.991, 1.99]}, "barrier_eV": [3.31, 3.112, 2.915, 2.716, 2.518]}, "uniaxial_stress_along_[1 0 0]": {"strain_%": [-1.0, 0.0, 1.0], "stress_GPa": [-2.36, 0.0, 2.48], "volume_change_per_unit_strain": 0.52, "lowest_form": {"mean_distance_from_W_to_its_6_nearest_O_Å": [2.133, 2.135, 2.137]}, "saddle": {"mean_distance_from_W_to_its_4_nearest_O_Å": [1.994, 1.992, 1.991]}, "barrier_eV": [2.913, 2.915, 2.909]}}, "run_times": ["r²SCAN relaxation and search for lower states of the perfect supercell, in the DFT code (144 atoms): 178 s on 16 vCPUs (AMD EPYC).", "r²SCAN relaxation and search for lower states, in the DFT code (145 atoms): 517 s on 16 vCPUs (Intel Xeon).", "r²SCAN relaxations and searches for lower states under strain of the perfect supercell, in the DFT code, 3 runs (144 atoms): 237 to 475 s each on 16 vCPUs (AMD EPYC).", "r²SCAN relaxations and searches for lower states under strain, in the DFT code (145 atoms): 2,801 s on 16 vCPUs (AMD EPYC).", "r²SCAN saddle search and search for lower states, in the DFT code (145 atoms): 3,566 s on 16 vCPUs (AMD EPYC).", "r²SCAN saddle searches and searches for lower states under strain, in the DFT code (145 atoms): 7,497 s on 16 vCPUs (Intel Xeon).", "HSE06 relaxation and search for lower states of the perfect supercell, in the DFT code (144 atoms): 42 s on one H200.", "HSE06 relaxation and search for lower states, in the DFT code (145 atoms): 60 s on one H200.", "HSE06 saddle search and search for lower states, in the DFT code (145 atoms): 109 s on one H200.", "PBEsol relaxation and search for lower states of the perfect supercell, in the DFT code (144 atoms): 105 s on 8 vCPUs (AMD EPYC).", "PBEsol relaxation and search for lower states, in the DFT code (145 atoms): 188 s on 8 vCPUs (AMD EPYC).", "PBEsol saddle search and search for lower states, in the DFT code (145 atoms): 2,815 s on 8 vCPUs (AMD EPYC)."]}